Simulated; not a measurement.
{"formula": "HgIBr", "space_group": "Cmc2_1", "property": "phonon spectrum", "method": {"name": "harmonic phonons by finite displacements in r²SCAN+rVV10", "program": "The DFT code for the forces and phonopy 4.13 for the interpolation, with our own scripts for the force constants and sums", "known_error": "In our tests of r²SCAN on insulators without moments, the highest optical frequency at Γ, without any longitudinal shift, was typically 1.3% from the measured one (91 crystals) and the entropy at 298 K 1.2% (62), with nine in ten within about 6 and 4%, but one soft polar mode was 30% too low."}, "notes": ["The force constants are from frozen waves at 6 distinct wavevectors, on a superlattice that is at least 8 Å across.", "The LO–TO splitting is from Born charges and ε∞ found by perturbation theory with r²SCAN.", "The optical frequencies at Γ are without the shift of the longitudinal modes.", "The sums over the modes are given whether or not the crystal survives to each temperature, and leave out anharmonicity and thermal expansion.", "The low modes, which move whole molecules or free atoms against one another, weren't tested against measurement.", "An instability between the calculated wavevectors could be missed, as could a weak one to a uniform strain.", "The Debye temperature is that of a Debye spectrum with the same mean frequency, and can lie far from the usual one, which rests on the sound waves.", "The dispersion's lines are in the reciprocal axes of the conventional cell, and run from Γ up to the wave that doubles the primitive cell. A point with * is interpolated, which is least sure for the lowest branches, and can make a real mode imaginary. At ζ = 0 the longitudinal modes have their shift for that direction. On a superlattice under 10 Å across, a low mode with * can be off by half or more, as one was in our test of HfVGe. Here the interpolation may well make the lowest modes too soft.", "A negative frequency is an imaginary one.", "Wavevectors q are in the reciprocal axes of the conventional cell. After ≡ comes the shortest equivalent one.", "The values leave out spin–orbit coupling.", "The remaining notes are on the crystal's structure and ground state.", "In a crystal of molecules, the gap in r²SCAN+rVV10 was typically 35 to 45% narrower than by G₀W₀ in our tests.", "With spin–orbit coupling a gap in r²SCAN+rVV10 is usually too narrow, so it needn't be nearer the real one than the gap without."], "caution": "Some of these results are doubtful; see the notes after them.", "structure": {"cell": {"a": 4.548, "b": 7.199, "c": 13.067}, "sites": [["Hg", "4a", 0, 0.1577, 0], ["I", "4a", 0, 0.111, 0.3618], ["Br", "4a", 0, 0.4158, 0.128]], "relaxed_in": "r²SCAN+rVV10", "starting_structure": "a calculated one from the Materials Project"}, "values": {"has_imaginary_modes": false, "highest_frequency_cm-1": 225, "optical_frequencies_at_gamma_cm-1": [13, 21, 31, 32, 36, 49, 50, 54, 55, 62, 64, 148, 151, 215, 220], "highest_longitudinal_frequency_at_gamma_cm-1": 225, "frequencies_at_zone_boundary_cm-1": {"q = (0, 0, 1/2)": [10, 10, 13, 13, 21, 21, 33, 33, 52, 52, 52, 52, 67, 67, 149, 149, 220, 220], "q = (1/2, 1/2, 0)": [17, 18, 24, 30, 36, 38, 50, 52, 54, 59, 66, 67, 83, 84, 151, 151, 218, 219], "q = (1/2, 1/2, 1/2)": [18, 18, 27, 27, 37, 37, 50, 50, 58, 58, 66, 66, 84, 84, 151, 151, 218, 218], "q = (1, 0, 0) ≡ (0, 1, 0)": [27, 27, 30, 33, 47, 51, 52, 56, 65, 71, 72, 73, 79, 85, 154, 157, 221, 222], "q = (1, 0, 1/2) ≡ (0, 1, 1/2)": [27, 27, 32, 32, 49, 49, 53, 53, 68, 68, 72, 72, 83, 83, 155, 155, 222, 222]}, "dispersion_cm-1": {"(ζ, 0, 0)": {"ζ = 0": [0, 0, 0, 13, 21, 32, 36, 49, 50, 54, 55, 62, 64, 71, 148, 151, 215, 220], "ζ = 1/4*": [11, 19, 20, 22, 26, 27, 49, 51, 54, 56, 64, 64, 70, 71, 147, 150, 216, 218], "ζ = 1/2*": [11, 13, 21, 30, 33, 38, 56, 57, 60, 63, 71, 73, 75, 78, 149, 150, 218, 218], "ζ = 3/4*": [20, 24, 29, 32, 41, 45, 57, 58, 64, 64, 74, 76, 79, 81, 153, 154, 220, 221], "ζ = 1": [27, 27, 30, 33, 47, 51, 52, 56, 65, 71, 72, 73, 79, 85, 154, 157, 221, 222]}, "(0, ζ, 0)": {"ζ = 0": [0, 0, 0, 13, 21, 31, 32, 36, 49, 50, 54, 57, 62, 89, 148, 151, 215, 225], "ζ = 1/4*": [-1, 12, 17, 23, 26, 30, 33, 39, 53, 58, 58, 64, 68, 87, 148, 152, 216, 223], "ζ = 1/2*": [13, 20, 21, 23, 38, 43, 44, 44, 61, 65, 67, 70, 77, 83, 150, 153, 218, 222], "ζ = 3/4*": [21, 25, 27, 29, 45, 50, 52, 54, 66, 68, 71, 73, 78, 84, 153, 155, 221, 222], "ζ = 1": [27, 27, 30, 33, 47, 51, 52, 56, 65, 71, 72, 73, 79, 85, 154, 157, 221, 222]}, "(0, 0, ζ)": {"ζ = 0": [0, 0, 0, 13, 21, 31, 32, 36, 49, 50, 54, 55, 64, 69, 148, 151, 220, 220], "ζ = 1/8*": [3, 4, 6, 13, 20, 31, 32, 36, 49, 50, 54, 55, 64, 69, 148, 151, 220, 220], "ζ = 1/4*": [5, 7, 11, 13, 19, 29, 32, 35, 50, 50, 54, 54, 65, 68, 148, 150, 220, 220], "ζ = 3/8*": [8, 10, 11, 15, 17, 26, 33, 34, 51, 51, 53, 54, 66, 68, 149, 150, 220, 220], "ζ = 1/2": [10, 10, 13, 13, 21, 21, 33, 33, 52, 52, 52, 52, 67, 67, 149, 149, 220, 220]}}, "density_of_states": {"bin_width_cm-1": 20, "percent_of_modes": [11, 20, 21, 21, 6, 0, 0, 11, 0, 0, 8, 3]}, "mean_frequency_cm-1": 78, "mean_frequency_by_element_cm-1": {"Hg": 62, "I": 80, "Br": 94}, "debye_temperature_of_the_mean_frequency_K": 151, "widest_gap_cm-1": 58, "branch_groups": [{"branches": 14, "range_cm-1": [0, 89], "kinetic_energy_percent": {"Hg": 36, "I": 33, "Br": 31}}, {"branches": 2, "range_cm-1": [147, 157], "kinetic_energy_percent": {"I": 59, "Br": 35}}, {"branches": 2, "range_cm-1": [215, 225], "kinetic_energy_percent": {"Br": 46, "Hg": 42, "I": 11}}], "zero_point_energy_meV_per_atom": 14.6, "vibrational_free_energy_meV_per_atom": {"50 K": 10, "100 K": -3, "200 K": -44, "298 K": -97, "600 K": -305, "1000 K": -641}, "vibrational_entropy_J_per_K_mol_atoms": {"50 K": 17.7, "100 K": 31.3, "200 K": 47.2, "298 K": 56.9, "600 K": 74.2, "1000 K": 86.9}, "isochoric_heat_capacity_J_per_K_mol_atoms": {"50 K": 17.2, "100 K": 21.7, "200 K": 23.9, "298 K": 24.5, "600 K": 24.8, "1000 K": 24.9}, "isochoric_specific_heat_at_298_K_J_per_g_K": 0.18, "mean_on_site_force_constant_N_per_m": {"Hg": 99, "I": 66, "Br": 60}, "rms_displacement_along_one_axis_at_298_K_Å": null, "rms_displacement_along_one_axis_at_0_K_Å": null, "rms_displacement_by_axis_at_298_K_Å": null}, "measured": ["Measured on HgIBr (alloy, Cmc21): highest zone-centre phonon 226 cm⁻¹ (Raman spectroscopy)."], "ground_state": {"method": "r²SCAN+rVV10", "program": "dft", "energy_above_hull_meV_per_atom": 6, "magnetic_order": "none"}, "notes_on_the_results": {"notes": ["No mode is imaginary at the wavevectors that were calculated. Between them the interpolation dips to 6i cm⁻¹ in a few modes, which is probably its own error. Calculated directly at q = (1/8, 1/8, 0), where it gave 5i, the lowest mode is 7 cm⁻¹.", "The zone's boundary is listed only where a wave doubles the cell. The softest mode there has 60% of its kinetic energy on Hg, 24% on I and 16% on Br, and moves the atoms mostly along a. Hg moves furthest.", "The displacements are unsettled and may be far off, and the sums at 50 to 200 K are less sure than the rest, since they rest on the longest waves, which the interpolation makes too soft."]}, "run_times": {"this_property": ["r²SCAN+rVV10 single point, 16 runs (6 atoms, 128 k-points): 25 to 39 s each on 4 vCPUs (Intel Xeon), summing to 8.5 min.", "r²SCAN+rVV10 single point, 46 runs: from 7 s (12 atoms, 64 k-points) to 2.5 min (48 atoms, 16 k-points) on 16 vCPUs, summing to 26 min.", "r²SCAN DFPT permittivity and Born charges with their ground state (6 atoms, 64 k-points, further k-points of its own for the field's response): 45 s on 4 vCPUs (Intel Xeon 6975P-C).", "phonopy, phonon spectrum and thermal properties from given force constants (6 atoms): 3 s on 4 vCPUs (AMD EPYC).", "phonopy, phonon density of states from given force constants (6 atoms): 2 s on 4 vCPUs (AMD EPYC).", "phonopy, phonon dispersion from given force constants (6 atoms): 2 s on 4 vCPUs (AMD EPYC).", "Together these used 7.6 vCPU-hours."]}}